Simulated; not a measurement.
{"formula": "MgZn2Ga7", "space_group": "Cmmm", "property": "electric field gradients and quadrupole couplings", "method": {"name": "r²SCAN", "program": "dft", "known_error": "In our tests on 74 crystals, 83 quadrupole couplings of various elements lay typically 10% from the measured ones, and within 25% four times in five, though small ones can be far off."}, "notes": ["The gradients are for atoms at rest. Vzz is the tensor's principal value of largest size. A coupling is the size of eQVzz/h, for the isotope's tabulated quadrupole moment Q (Stone, IAEA, INDC(NDS)-0833, 2021). A site's number counts its element's sites in the structure's order."], "caution": "Some of these results are doubtful; see the notes after them.", "structure": {"cell": {"a": 8.445, "b": 15.035, "c": 2.963}, "sites": [["Mg", "2a", 0, 0, 0], ["Zn", "4j", 0, 0.3249, 0.5], ["Ga", "2c", 0.5, 0, 0.5], ["Ga", "4i", 0, 0.1861, 0], ["Ga", "8q", 0.2302, 0.0988, 0.5]], "relaxed_in": "r²SCAN", "starting_structure": "a calculated one from the Alexandria database"}, "values": {"sites": {"Mg": {"Vzz_1e21_V_per_m2": 0.23, "asymmetry": 0.83, "isotope": "25Mg", "quadrupole_coupling_size_MHz": 1.09, "highest_NQR_line_MHz": 0.297}, "Zn": {"Vzz_1e21_V_per_m2": 2.63, "asymmetry": 0.08, "isotope": "67Zn", "quadrupole_coupling_size_MHz": 7.76, "highest_NQR_line_MHz": 2.32}, "Ga1": {"Vzz_1e21_V_per_m2": -2.22, "asymmetry": 0.83, "Vzz_axis": "along b (towards a neighbouring Zn)", "isotope": "69Ga", "quadrupole_coupling_size_MHz": 9.17, "highest_NQR_line_MHz": 5.09}, "Ga2": {"Vzz_1e21_V_per_m2": -6.05, "asymmetry": 0.35, "Vzz_axis": "along b (towards a neighbouring Mg)", "isotope": "69Ga", "quadrupole_coupling_size_MHz": 25.0, "highest_NQR_line_MHz": 12.8}, "Ga3": {"Vzz_1e21_V_per_m2": -6.18, "asymmetry": 0.26, "Vzz_axis": "towards a neighbouring Zn", "isotope": "69Ga", "quadrupole_coupling_size_MHz": 25.5, "highest_NQR_line_MHz": 12.9}}}, "ground_state": {"method": "r²SCAN", "program": "dft", "energy_above_hull_meV_per_atom": 128, "magnetic_order": "none"}, "notes_on_the_results": {"notes": ["By Löwdin's projections, Ga1's p orbital along the axis of Vzz holds 0.80 electrons, and the two across it 0.65 each on average; Ga2's p orbital along the axis of Vzz holds 0.97 electrons, and the two across it 0.66 each on average; Ga3's p orbital along the axis of Vzz holds 0.94 electrons, and the two across it 0.64 each on average. These counts move charge from anions to cations, so they compare only between sites with like neighbours, and to about 0.03 electron. In our tests such counts followed large changes of a gradient, but not always those of about 10%.", "At Mg and Zn, a coarser mesh of k-points may change the gradient by up to a quarter, or by 0.04 × 10²¹ V/m² where it is small.", "Where the asymmetry is near 1, Vzz's sign and axis say little."]}, "run_times": {"this_property": ["r²SCAN single point with electric field gradients, 2 runs (10 atoms): 13 s (1,080 k-points) and 17 s (2,300 k-points) on 16 vCPUs (AMD EPYC).", "r²SCAN single point (10 atoms, 504 k-points): 52 s on 4 vCPUs (Intel Xeon).", "Together these used 11 vCPU-minutes."]}}